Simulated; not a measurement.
{"formula": "BaSrHfSnO6", "space_group": "F-43m", "property": "quasiparticle band gap", "method": {"name": "G₀W₀ from r²SCAN, without phonons or spin–orbit coupling, but for the values that name the coupling", "program": "dft", "known_error": "In our tests on 47 oxides of early transition metals, G₀W₀ from r²SCAN was nearly always too wide: by 0.3 eV on average against ten band gaps, and by 1.2 against 37 edges of absorption. With Ti, V or Cr that is probably partly because our basis is incomplete."}, "notes": ["For the gap with spin–orbit coupling, each band edge is moved as the coupling moves it in r²SCAN.", "Excitons absorb light below this gap: by some tens of meV in a covalent semiconductor, by up to several tenths of an eV in an oxide, and by 1 to 4 eV where molecular ions or separate groups, such as NO₂⁻ or VO₄³⁻, hold them.", "The DFT code gives the quasiparticle levels, and our own scripts extrapolate them in plane waves and k-points and interpolate them onto a denser mesh of k-points.", "Coordinates of k are in the reciprocal axes of the conventional cell."], "caution": "Some of these results are doubtful; see the notes after them.", "structure": {"cell": {"a": 8.242}, "sites": [["Ba", "4a", 0, 0, 0], ["Sr", "4b", 0.5, 0.5, 0.5], ["Hf", "4c", 0.25, 0.25, 0.25], ["Sn", "4d", 0.75, 0.75, 0.75], ["O", "24g", -0.0008, 0.25, 0.25]], "relaxed_in": "r²SCAN", "starting_structure": "a calculated one from the Materials Project"}, "values": {"band_gap_eV": 6.4, "gap_type": "direct, or nearly so", "valence_top_at": "Γ", "conduction_bottom_at": "Γ", "least_direct_gap_eV": 6.4, "numerical_error_eV": 0.07, "quasiparticle_weight_at_valence_top": 0.77, "quasiparticle_weight_at_conduction_bottom": 0.84, "gap_between_the_same_states_in_r²SCAN_eV": 4.88, "gap_between_the_same_states_with_bare_exchange_eV": 14.5, "band_gap_with_spin_orbit_eV": 6.4, "least_direct_gap_with_spin_orbit_eV": 6.4}, "ground_state": {"method": "r²SCAN", "program": "dft", "energy_above_hull_meV_per_atom": 19, "band_gap_eV": 4.88, "band_gap_with_spin_orbit_eV": 4.88, "magnetic_order": "none"}, "notes_on_the_results": {"notes": ["Other k-points, in another valley or along a flat band, lie so near an edge in energy that whether the gap is direct is too close to tell. Taken at face value, the valence band is 0.03 eV lower at a point near k = (0.5, 0, 0) than at Γ.", "On 64 k-points, with the screening and the empty bands cut off at 100 eV, G₀W₀'s gap is an unconverged 6.07 eV. Extrapolating the mesh, from 16 and 64 points, changes that by −0.01 eV. Extrapolating the basis, by runs with harder PAW files and cutoffs of up to 260 eV on a coarser mesh, and by a remainder that is fitted to higher cutoffs in small cells, changes it by +0.34 eV. The numerical error is about ±0.07 eV, mostly from the basis.", "Spin–orbit coupling changes r²SCAN's gap by under 0.02 eV."]}, "run_times": {"this_property": ["G₀W₀@r²SCAN quasiparticle energies with their ground state, 6 runs (10 atoms): from 11 s (4 k-points, 366 bands, 100 eV screening cutoff) to 53 s (4×4×4 k-mesh, 366 bands, 100 eV screening cutoff) on 4 vCPUs (Intel Xeon), summing to 2.7 min.", "r²SCAN single point with band energies (10 atoms, 4×4×4 k-mesh, bands at 4 k-points): 8 s on 4 vCPUs (Intel Xeon).", "r²SCAN+SOC single point with band energies (10 atoms, 4×4×4 k-mesh, with a search for the band edges over many further k-points): 8 s on 16 vCPUs (Intel Xeon).", "Together these used 14 vCPU-minutes."]}}